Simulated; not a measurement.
{"material": "amorphous SiO₂/largely crystalline HfO₂ with an oxide layer of 50% La and 50% Li", "family": "dipole layers between amorphous silica and largely crystalline hafnia", "design": {"dopant": "La", "codopant": "Li", "share": 50}, "added_cations_1e14_per_cm2": {"La": 3.63, "Li": 3.63}, "method": "Learned potentials made this structure. NEP89 quenched the two films, and PET-MAD relaxed them, and then, with every mass set to 25 u, melted the middle of the stack at 5000 K, held it at 3200 K for 4.5 ps, cooled it to 1400 K in 9 ps and then to 100 K, and relaxed it. r²SCAN at 500 eV (PAW, Γ point, dipole correction) then relaxed it for up to 12 steps, towards 0.12 eV/Å. Atoms tagged 0 stayed where the potentials put them, and those tagged 2 moved as one body. The undoped stacks' and crystalline oxides' values were calculated beforehand in the DFT code, with the same PAW files. A threshold shift is the vacuum step of a blank, which is the same stack with a layer of HfO₂, less this stack's.", "check_against_measurements": "This method missed its check: for six elements, differences between mean shifts were 0.32 V off, where 0.25 was allowed and predicting no change gives 0.44. That supports a large change's direction, and not its size. The other quantities are unchecked. No measured shift was compared for Li.", "limits": "There is no silicon channel, gate metal or fixed charge, and the layer was put at the interface by hand. The potentials have no explicit long-range electrostatics. PET-MAD's energies favour large dipoles more than r²SCAN's do, so it probably exaggerates differences between layers. The slab's free faces can set its gap. The melt's height is fixed by an assumed volume for each oxide, which the added thickness mostly repeats.", "note": "This is one small glass. Its step scatters from glass to glass by 0.6 to 1.2 V, depending on the layer, so only the mean of many is a prediction. A state's shares are as the DFT code divides it among the atoms, and another division would give other shares.", "zero_of_the_shifts": "The blank only adds HfO₂ to HfO₂, which should shift nothing, yet its vacuum step lies 0.26 ± 0.05 V from that of the stack with no layer, for an unknown cause. So the zero of these shifts is unsure by about that much, and those from the blank were mostly more negative than the measured ones.", "threshold_shift_of_all_cells_V": {"mean": -0.989, "standard_error": 0.079, "cells": 128, "mean_from_the_stack_with_no_layer": -0.724}, "r2SCAN": {"vacuum_step_hafnia_less_silica_eV": -0.016, "slab_gap_eV": 3.787, "highest_filled_state_shares": {"O": 0.96, "Si": 0.0, "Hf": 0.04, "Li": 0.0, "La": 0.0}, "lowest_empty_state_shares": {"O": 0.49, "Si": 0.03, "Hf": 0.22, "Li": 0.01, "La": 0.25}, "threshold_shift_V": -1.412, "largest_force_left_eV_per_angstrom": 0.109, "dopants": {"La": {"effective_coordination_number": 4.62, "oxygen_bond_angstrom": 2.375, "share_of_its_oxygens_on_Si": 0.22, "share_of_its_oxygens_on_Hf": 0.78}, "Li": {"effective_coordination_number": 3.5, "oxygen_bond_angstrom": 1.935, "share_of_its_oxygens_on_Si": 0.47, "share_of_its_oxygens_on_Hf": 0.6}}, "Si_O_Si_bridges": 46, "oxygens_on_one_Si": 5, "O_O_bonds": 0}, "structure_from_the_learned_potentials": {"cell_angstrom": [10.5, 10.5, 28.0], "elements": "O Si Si Si O O O Si O O O Si Si O Si O Si Si Si O Si O O Si O O O Si Si O O O O O Si O O Si O O Si O O O O Si O O Si O O O O Si O Si O O O Si Si O O Si O O O O O O O O O O O O O O O Hf O O O Hf O O O Hf O O Hf O Hf O O O O Hf O O O Hf O O Hf O O Hf Hf Hf O O O Hf O Hf O O O O O Hf Hf Hf Hf O O O Hf Hf O O Hf O O O Hf Hf Hf O Hf O O O Li O La La La O O O O Li O La O Li O Li", "tags": "0011110000011011100100011010011000111010011111001101010011111000110111101221211111121212122121112112222112212112212122121212211112221222112122211111111111111111", "positions_angstrom": [[3.377, 3.662, 5.69], [4.443, 4.417, 6.674], [7.133, 6.534, 8.856], [2.517, 0.591, 13.545], [7.33, 7.134, 12.114], [0.963, 5.995, 11.127], [4.053, 10.207, 8.139], [3.452, 9.07, 7.136], [10.32, 10.194, 5.503], [0.429, 7.787, 6.787], [9.6, 4.135, 7.001], [3.428, 8.672, 11.967], [4.559, 10.21, 9.667], [0.727, 4.237, 5.046], [6.426, 2.688, 11.629], [3.604, 0.808, 10.364], [0.714, 7.574, 11.0], [1.226, 7.245, 8.135], [0.24, 4.218, 8.12], [3.991, 7.263, 12.552], [5.361, 7.169, 6.618], [0.87, 9.965, 7.958], [9.397, 2.346, 5.013], [8.27, 8.015, 11.132], [0.884, 1.206, 9.781], [4.699, 8.564, 6.232], [7.472, 1.662, 10.891], [9.644, 3.925, 5.414], [10.428, 0.563, 8.633], [1.832, 8.486, 11.701], [8.987, 0.148, 9.322], [4.219, 6.012, 6.551], [7.773, 5.666, 7.646], [6.551, 6.678, 5.626], [2.215, 1.599, 10.634], [5.326, 3.14, 10.493], [10.234, 3.944, 9.617], [0.819, 9.331, 6.458], [5.779, 2.249, 13.01], [2.749, 7.837, 7.973], [1.814, 3.294, 5.893], [8.107, 7.654, 9.56], [1.775, 1.208, 12.172], [3.537, 9.909, 12.997], [7.516, 3.871, 12.054], [4.16, 5.656, 12.157], [6.019, 4.172, 6.281], [0.948, 5.666, 8.231], [7.607, 0.232, 10.203], [6.163, 10.437, 9.533], [9.992, 1.498, 7.38], [9.822, 8.12, 11.662], [1.41, 1.772, 5.482], [4.034, 3.895, 9.836], [2.364, 9.515, 6.007], [7.235, 5.285, 6.136], [3.207, 4.753, 13.101], [2.654, 3.121, 10.293], [0.594, 7.918, 9.451], [10.323, 4.803, 11.01], [7.232, 5.468, 11.61], [4.112, 3.984, 8.198], [5.928, 7.349, 8.146], [10.37, 1.303, 5.799], [6.662, 5.567, 10.057], [0.321, 3.815, 12.16], [1.483, 3.366, 7.491], [7.839, 9.587, 11.374], [4.286, 8.899, 10.6], [8.938, 5.597, 11.239], [3.893, 5.354, 10.574], [8.346, 4.826, 5.02], [0.953, 1.108, 16.942], [3.538, 5.194, 21.17], [0.037, 10.443, 21.167], [9.022, 0.96, 19.38], [7.036, 7.721, 20.98], [3.749, 6.234, 16.832], [8.724, 6.867, 19.191], [4.163, 8.144, 16.473], [4.766, 8.504, 18.419], [1.945, 0.99, 19.349], [3.773, 3.958, 18.025], [0.038, 3.72, 22.556], [0.325, 6.088, 17.157], [8.786, 2.426, 22.927], [0.919, 3.66, 18.212], [1.787, 1.057, 21.449], [0.47, 6.294, 14.132], [5.286, 7.679, 22.935], [3.538, 3.718, 22.552], [5.724, 5.424, 12.521], [5.289, 1.056, 21.45], [10.23, 3.422, 14.613], [1.679, 6.347, 19.325], [10.149, 8.525, 16.909], [3.536, 2.467, 20.966], [1.289, 4.546, 13.876], [6.949, 0.64, 15.898], [1.791, 4.866, 22.986], [3.537, 10.44, 21.164], [8.787, 6.312, 21.467], [1.786, 2.426, 22.92], [1.313, 10.4, 14.422], [3.496, 9.936, 19.078], [8.788, 10.123, 22.983], [0.038, 5.196, 21.174], [6.775, 7.539, 18.761], [0.036, 8.976, 22.562], [9.772, 6.953, 15.54], [6.661, 3.582, 17.965], [5.287, 2.425, 22.922], [0.03, 2.471, 20.968], [0.135, 7.526, 18.759], [5.288, 4.865, 22.985], [1.349, 9.661, 16.558], [0.028, 7.723, 20.981], [8.784, 7.68, 22.942], [6.439, 6.861, 16.887], [7.036, 2.469, 20.967], [3.39, 10.233, 17.008], [8.787, 1.059, 21.452], [10.15, 4.025, 16.497], [5.289, 6.308, 21.463], [7.039, 3.718, 22.555], [5.493, 8.586, 15.038], [5.22, 3.739, 15.604], [8.645, 1.377, 13.543], [7.174, 9.204, 15.888], [3.537, 8.974, 22.559], [7.039, 5.194, 21.172], [1.788, 10.121, 22.98], [0.188, 1.847, 18.699], [5.286, 10.121, 22.981], [1.784, 7.68, 22.934], [8.789, 4.867, 22.987], [2.257, 5.22, 17.764], [5.447, 4.941, 17.235], [7.037, 8.974, 22.561], [2.365, 8.202, 15.693], [1.787, 6.309, 21.464], [7.038, 10.441, 21.167], [3.535, 7.719, 20.978], [7.368, 9.279, 17.84], [6.567, 4.158, 19.689], [9.157, 2.55, 17.264], [9.776, 10.207, 13.229], [3.166, 2.184, 16.684], [7.248, 2.697, 14.882], [5.612, 5.953, 19.266], [3.173, 1.796, 14.355], [1.613, 8.964, 18.521], [1.808, 4.243, 15.863], [5.852, 7.399, 13.45], [5.006, 0.761, 19.276], [7.095, 1.307, 18.287], [8.664, 8.521, 14.692], [4.365, 3.235, 13.867], [8.718, 5.332, 15.814], [9.459, 2.912, 12.944]]}, "structure_after_r2SCAN": {"cell_angstrom": [10.5, 10.5, 28.0], "elements": "O Si Si Si O O O Si O O O Si Si O Si O Si Si Si O Si O O Si O O O Si Si O O O O O Si O O Si O O Si O O O O Si O O Si O O O O Si O Si O O O Si Si O O Si O O O O O O O O O O O O O O O Hf O O O Hf O O O Hf O O Hf O Hf O O O O Hf O O O Hf O O Hf O O Hf Hf Hf O O O Hf O Hf O O O O O Hf Hf Hf Hf O O O Hf Hf O O Hf O O O Hf Hf Hf O Hf O O O Li O La La La O O O O Li O La O Li O Li", "tags": "0011110000011011100100011010011000111010011111001101010011111000110111101221211111121212122121112112222112212112212122121212211112221222112122211111111111111111", "positions_angstrom": [[3.377, 3.662, 5.69], [4.443, 4.417, 6.674], [7.134, 6.529, 8.856], [2.573, 0.492, 13.509], [7.356, 7.102, 12.088], [0.981, 5.962, 11.084], [4.053, 10.207, 8.139], [3.452, 9.07, 7.136], [10.32, 10.194, 5.503], [0.429, 7.787, 6.787], [9.6, 4.135, 7.001], [3.464, 8.596, 11.944], [4.572, 10.167, 9.665], [0.727, 4.237, 5.046], [6.459, 2.641, 11.599], [3.622, 0.763, 10.366], [0.733, 7.539, 10.988], [1.226, 7.245, 8.135], [0.24, 4.218, 8.12], [4.01, 7.185, 12.529], [5.361, 7.169, 6.618], [0.87, 9.965, 7.958], [9.397, 2.346, 5.013], [8.293, 7.992, 11.121], [0.889, 1.194, 9.779], [4.699, 8.564, 6.232], [7.49, 1.644, 10.814], [9.644, 3.925, 5.414], [10.428, 0.563, 8.633], [1.865, 8.436, 11.684], [8.994, 0.109, 9.292], [4.219, 6.012, 6.551], [7.773, 5.666, 7.646], [6.551, 6.678, 5.626], [2.232, 1.556, 10.631], [5.346, 3.099, 10.47], [10.219, 3.932, 9.602], [0.819, 9.331, 6.458], [5.832, 2.154, 12.967], [2.749, 7.837, 7.973], [1.814, 3.294, 5.893], [8.13, 7.634, 9.547], [1.799, 1.128, 12.162], [3.618, 9.842, 12.953], [7.541, 3.826, 12.007], [4.205, 5.584, 12.144], [6.019, 4.172, 6.281], [0.948, 5.666, 8.231], [7.623, 0.196, 10.185], [6.176, 10.376, 9.526], [9.992, 1.498, 7.38], [9.846, 8.087, 11.655], [1.41, 1.772, 5.482], [4.052, 3.855, 9.833], [2.364, 9.515, 6.007], [7.235, 5.285, 6.136], [3.298, 4.626, 13.066], [2.675, 3.073, 10.277], [0.593, 7.916, 9.448], [10.349, 4.764, 11.01], [7.266, 5.426, 11.591], [4.112, 3.984, 8.198], [5.928, 7.349, 8.146], [10.37, 1.303, 5.799], [6.689, 5.543, 10.042], [0.372, 3.737, 12.108], [1.483, 3.366, 7.491], [7.866, 9.56, 11.356], [4.299, 8.833, 10.562], [8.971, 5.562, 11.269], [3.92, 5.314, 10.56], [8.346, 4.826, 5.02], [1.125, 0.897, 16.872], [3.733, 4.921, 21.09], [0.232, 10.17, 21.086], [9.231, 0.675, 19.309], [7.232, 7.448, 20.899], [3.893, 6.017, 16.75], [8.909, 6.607, 19.105], [4.276, 7.928, 16.391], [4.945, 8.241, 18.334], [2.126, 0.73, 19.266], [3.931, 3.752, 17.977], [0.233, 3.447, 22.475], [0.48, 5.87, 17.095], [8.981, 2.154, 22.846], [1.09, 3.433, 18.16], [1.982, 0.784, 21.369], [0.581, 6.056, 14.098], [5.481, 7.406, 22.855], [3.733, 3.446, 22.472], [5.774, 5.384, 12.502], [5.484, 0.783, 21.369], [10.352, 3.193, 14.569], [1.852, 6.103, 19.253], [10.318, 8.309, 16.867], [3.731, 2.195, 20.886], [1.404, 4.32, 13.847], [7.112, 0.395, 15.838], [1.986, 4.594, 22.906], [3.732, 10.168, 21.083], [8.982, 6.039, 21.386], [1.982, 2.153, 22.84], [1.41, 10.247, 14.382], [3.685, 9.657, 19.027], [8.983, 9.85, 22.903], [0.233, 4.923, 21.094], [6.968, 7.295, 18.686], [0.231, 8.703, 22.482], [9.903, 6.733, 15.505], [6.8, 3.312, 17.811], [5.482, 2.152, 22.841], [0.225, 2.199, 20.888], [0.316, 7.288, 18.701], [5.483, 4.592, 22.905], [1.505, 9.443, 16.514], [0.223, 7.45, 20.9], [8.98, 7.407, 22.861], [6.622, 6.648, 16.801], [7.231, 2.196, 20.887], [3.552, 9.985, 16.948], [8.982, 0.786, 21.372], [10.298, 3.798, 16.458], [5.484, 6.035, 21.383], [7.234, 3.446, 22.474], [5.604, 8.382, 14.975], [5.325, 3.558, 15.537], [8.676, 1.303, 13.396], [7.293, 8.952, 15.852], [3.732, 8.702, 22.478], [7.234, 4.922, 21.091], [1.984, 9.849, 22.9], [0.371, 1.616, 18.65], [5.481, 9.848, 22.901], [1.98, 7.407, 22.853], [8.984, 4.594, 22.907], [2.409, 4.994, 17.688], [5.592, 4.739, 17.187], [7.232, 8.701, 22.481], [2.491, 8.007, 15.585], [1.982, 6.036, 21.383], [7.233, 10.168, 21.086], [3.73, 7.446, 20.898], [7.561, 9.037, 17.789], [6.841, 3.914, 19.565], [9.324, 2.322, 17.239], [9.83, 10.122, 13.28], [3.347, 1.945, 16.68], [7.337, 2.524, 14.891], [5.821, 5.689, 19.172], [3.215, 1.704, 14.317], [1.81, 8.71, 18.454], [1.942, 4.031, 15.812], [5.895, 7.314, 13.392], [5.198, 0.482, 19.191], [7.291, 1.039, 18.251], [8.8, 8.33, 14.67], [4.456, 3.116, 13.857], [8.862, 5.105, 15.768], [9.495, 2.85, 12.885]]}, "run_times": ["melt and quench of 2 cells with the learned potential PET-MAD, 64 runs (160 atoms): 3,018 to 5,734 s each on 4 vCPUs (AMD EPYC, Intel Xeon).", "r²SCAN relaxation, 128 runs (160 atoms): 147 to 932 s each on 16 vCPUs (AMD EPYC, Intel Xeon).", "HSE06 single point, 4 runs (160 atoms): 391 to 880 s each on 16 vCPUs (AMD EPYC, Intel Xeon)."]}